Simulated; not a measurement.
{"series": "A free film of a compound in the phase rutile (P4₂/mnm) with (110) faces, 4 layers of cations thick, in a 2×1 cell, at its crystal's own lattice, with 2 × (O replaced by 2 F) on each face of the cell", "what_changes": "the compound", "about": "These values are gathered from the members' own records, and the series may have further members that aren't given here. A pair of members is compared in the methods that have both. The methods disagree on it if two put it in opposite orders, each by more than any stated margin, and it's otherwise too close to tell if one is within that margin. Signs are counted likewise. A percentage is null where the mean size is within the margin. Agreement between methods doesn't show that they're right.", "quantities": [{"quantity": "the mean surface energy of its two faces, against free HF and H2O at 0 K, in J/m²", "methods_and_checks": ["Single points, in VASP unless another code is named, on r²SCAN+rVV10 structures that the learned potential PET-MAD searched, at 0 K with static nuclei. One-shot HSE06 is HSE06's energy and levels on r²SCAN+rVV10's orbitals, without self-consistency. It hasn't been checked against measurements. A search with twice the effort, from another seed, found a lower form, by over 0.02 J/m², in 3 of 34 films with an ending or moved ions that keep their phase. The largest gain was 0.09 J/m², or 8% of their mean surface energy. The records give the forms so found, but a film with no such start may have missed as much."], "members": [{"member": "TiO2", "r²SCAN+rVV10": -0.375, "r²SCAN": -0.534, "PBEsol": -0.461, "LDA": -0.433, "one-shot HSE06": -0.475}, {"member": "SnO2", "r²SCAN+rVV10": 0.054, "r²SCAN": -0.096, "PBEsol": -0.038, "LDA": -0.023, "one-shot HSE06": -0.05}, {"member": "GeO2", "r²SCAN+rVV10": 0.151, "r²SCAN": -0.023, "PBEsol": 0.041, "LDA": 0.039, "one-shot HSE06": 0.044}], "agreement": {"margin": 0.02, "all methods": {"on_each_member's_sign": {"agree": 1, "disagree": 2}, "on_each_pair's_order": {"agree": 3, "disagree": 0}}, "r²SCAN against r²SCAN+rVV10": {"on_each_member's_sign": {"agree": 1, "disagree": 2}, "on_each_pair's_order": {"agree": 3, "disagree": 0}, "mean_difference": -0.161, "mean_absolute_difference_as_percent_of_the_mean_size": 83.3, "mean_absolute_difference_in_changes_between_members_as_percent_of_their_mean_size": 4.6}, "PBEsol against r²SCAN+rVV10": {"on_each_member's_sign": {"agree": 2, "disagree": 1}, "on_each_pair's_order": {"agree": 3, "disagree": 0}, "mean_difference": -0.096, "mean_absolute_difference_as_percent_of_the_mean_size": 49.7, "mean_absolute_difference_in_changes_between_members_as_percent_of_their_mean_size": 4.6}, "LDA against r²SCAN+rVV10": {"on_each_member's_sign": {"agree": 2, "disagree": 1}, "on_each_pair's_order": {"agree": 3, "disagree": 0}, "mean_difference": -0.0823, "mean_absolute_difference_as_percent_of_the_mean_size": 42.6, "mean_absolute_difference_in_changes_between_members_as_percent_of_their_mean_size": 10.3}, "one-shot HSE06 against r²SCAN+rVV10": {"on_each_member's_sign": {"agree": 2, "disagree": 1}, "on_each_pair's_order": {"agree": 3, "disagree": 0}, "mean_difference": -0.104, "mean_absolute_difference_as_percent_of_the_mean_size": 53.6, "mean_absolute_difference_in_changes_between_members_as_percent_of_their_mean_size": 1.3}}}, {"quantity": "the film's energy over the compound's usual crystal, against free HF and H2O at 0 K, in meV per cation", "methods_and_checks": ["Single points, in VASP unless another code is named, on r²SCAN+rVV10 structures that the learned potential PET-MAD searched, at 0 K with static nuclei. One-shot HSE06 is HSE06's energy and levels on r²SCAN+rVV10's orbitals, without self-consistency. It hasn't been checked against measurements. A search with twice the effort, from another seed, found a lower form, by over 0.02 J/m², in 3 of 34 films with an ending or moved ions that keep their phase. The largest gain was 0.09 J/m², or 8% of their mean surface energy. The records give the forms so found, but a film with no such start may have missed as much."], "members": [{"member": "TiO2", "r²SCAN+rVV10": -112.0, "r²SCAN": -159.4, "PBEsol": -137.5, "LDA": -129.3, "one-shot HSE06": -141.7}, {"member": "SnO2", "r²SCAN+rVV10": 18.0, "r²SCAN": -32.1, "PBEsol": -12.7, "LDA": -7.8, "one-shot HSE06": -16.9}, {"member": "GeO2", "r²SCAN+rVV10": 42.2, "r²SCAN": -6.4, "PBEsol": 11.3, "LDA": 11.0, "one-shot HSE06": 12.2}], "agreement": {"margin": 3.0, "all methods": {"on_each_member's_sign": {"agree": 1, "disagree": 2}, "on_each_pair's_order": {"agree": 3, "disagree": 0}}, "r²SCAN against r²SCAN+rVV10": {"on_each_member's_sign": {"agree": 1, "disagree": 2}, "on_each_pair's_order": {"agree": 3, "disagree": 0}, "mean_difference": -48.7, "mean_absolute_difference_as_percent_of_the_mean_size": 84.8, "mean_absolute_difference_in_changes_between_members_as_percent_of_their_mean_size": 1.8}, "PBEsol against r²SCAN+rVV10": {"on_each_member's_sign": {"agree": 2, "disagree": 1}, "on_each_pair's_order": {"agree": 3, "disagree": 0}, "mean_difference": -29.0, "mean_absolute_difference_as_percent_of_the_mean_size": 50.6, "mean_absolute_difference_in_changes_between_members_as_percent_of_their_mean_size": 3.5}, "LDA against r²SCAN+rVV10": {"on_each_member's_sign": {"agree": 2, "disagree": 1}, "on_each_pair's_order": {"agree": 3, "disagree": 0}, "mean_difference": -24.8, "mean_absolute_difference_as_percent_of_the_mean_size": 43.1, "mean_absolute_difference_in_changes_between_members_as_percent_of_their_mean_size": 9.0}, "one-shot HSE06 against r²SCAN+rVV10": {"on_each_member's_sign": {"agree": 2, "disagree": 1}, "on_each_pair's_order": {"agree": 3, "disagree": 0}, "mean_difference": -31.5, "mean_absolute_difference_as_percent_of_the_mean_size": 54.9, "mean_absolute_difference_in_changes_between_members_as_percent_of_their_mean_size": 3.4}}}, {"quantity": "the film's gap, in eV", "methods_and_checks": ["Single points, in VASP unless another code is named, on r²SCAN+rVV10 structures that the learned potential PET-MAD searched, at 0 K with static nuclei. One-shot HSE06 is HSE06's energy and levels on r²SCAN+rVV10's orbitals, without self-consistency. The crystals' ionisation energies in HSE06, one-shot or self-consistent, against 9 from photoemission on oxides and GaN: 7% off on average (our mark is 10%), and 3 are too large in size; the changes between them are 71% off (mark 50%), and 24 of 27 go the right way. This missed our marks. A search with twice the effort, from another seed, found a lower form, by over 0.02 J/m², in 3 of 34 films with an ending or moved ions that keep their phase. The largest gain was 0.09 J/m², or 8% of their mean surface energy. The records give the forms so found, but a film with no such start may have missed as much. One-shot gaps are wider than self-consistent ones by 10% in TiO2, 32% in CeO2, and within 5% of them in our other compounds that had both."], "members": [{"member": "TiO2", "r²SCAN+rVV10": 2.31, "one-shot HSE06": 3.92}, {"member": "SnO2", "r²SCAN+rVV10": 2.12, "one-shot HSE06": 3.23}, {"member": "GeO2", "r²SCAN+rVV10": 2.69, "one-shot HSE06": 3.92}], "agreement": {"margin": 0.05, "one-shot HSE06 against r²SCAN+rVV10": {"on_each_member's_sign": {"agree": 3, "disagree": 0}, "on_each_pair's_order": {"agree": 2, "disagree": 0, "too_close_to_tell": 1}, "mean_difference": 1.32, "mean_absolute_difference_as_percent_of_the_mean_size": 55.5, "mean_absolute_difference_in_changes_between_members_as_percent_of_their_mean_size": 87.7}}}, {"quantity": "the crystal's ionisation energy through the film's faces, as their mean, in eV", "methods_and_checks": ["Single points, in VASP unless another code is named, on r²SCAN+rVV10 structures that the learned potential PET-MAD searched, at 0 K with static nuclei. One-shot HSE06 is HSE06's energy and levels on r²SCAN+rVV10's orbitals, without self-consistency. The crystals' ionisation energies in HSE06, one-shot or self-consistent, against 9 from photoemission on oxides and GaN: 7% off on average (our mark is 10%), and 3 are too large in size; the changes between them are 71% off (mark 50%), and 24 of 27 go the right way. This missed our marks. A search with twice the effort, from another seed, found a lower form, by over 0.02 J/m², in 3 of 34 films with an ending or moved ions that keep their phase. The largest gain was 0.09 J/m², or 8% of their mean surface energy. The records give the forms so found, but a film with no such start may have missed as much. One-shot gaps are wider than self-consistent ones by 10% in TiO2, 32% in CeO2, and within 5% of them in our other compounds that had both."], "members": [{"member": "TiO2", "r²SCAN+rVV10": 8.84, "one-shot HSE06": 9.51}, {"member": "SnO2", "r²SCAN+rVV10": 9.88, "one-shot HSE06": 10.75}, {"member": "GeO2", "r²SCAN+rVV10": 9.67, "one-shot HSE06": 10.57}], "agreement": {"margin": 0.05, "one-shot HSE06 against r²SCAN+rVV10": {"on_each_member's_sign": {"agree": 3, "disagree": 0}, "on_each_pair's_order": {"agree": 3, "disagree": 0}, "mean_difference": 0.813, "mean_absolute_difference_as_percent_of_the_mean_size": 8.6, "mean_absolute_difference_in_changes_between_members_as_percent_of_their_mean_size": 22.1}}}, {"quantity": "the energy of the change from the bare film, against free HF and H2O at 0 K, in eV for each (O replaced by 2 F)", "methods_and_checks": ["Single points, in VASP unless another code is named, on r²SCAN+rVV10 structures that the learned potential PET-MAD searched, at 0 K with static nuclei. One-shot HSE06 is HSE06's energy and levels on r²SCAN+rVV10's orbitals, without self-consistency. It hasn't been checked against measurements. A search with twice the effort, from another seed, found a lower form, by over 0.02 J/m², in 3 of 34 films with an ending or moved ions that keep their phase. The largest gain was 0.09 J/m², or 8% of their mean surface energy. The records give the forms so found, but a film with no such start may have missed as much."], "members": [{"member": "TiO2", "r²SCAN+rVV10": -1.444, "r²SCAN": -1.35, "PBEsol": -1.175, "LDA": -1.437, "one-shot HSE06": -1.119}, {"member": "SnO2", "r²SCAN+rVV10": -1.961, "r²SCAN": -1.877, "PBEsol": -1.575, "LDA": -1.837, "one-shot HSE06": -1.698}, {"member": "GeO2", "r²SCAN+rVV10": -1.421, "r²SCAN": -1.319, "PBEsol": -1.071, "LDA": -1.382, "one-shot HSE06": -1.099}], "agreement": {"margin": 0.03, "all methods": {"on_each_member's_sign": {"agree": 3, "disagree": 0}, "on_each_pair's_order": {"agree": 2, "disagree": 0, "too_close_to_tell": 1}}, "r²SCAN against r²SCAN+rVV10": {"on_each_member's_sign": {"agree": 3, "disagree": 0}, "on_each_pair's_order": {"agree": 2, "disagree": 0, "too_close_to_tell": 1}, "mean_difference": 0.0933, "mean_absolute_difference_as_percent_of_the_mean_size": 5.8, "mean_absolute_difference_in_changes_between_members_as_percent_of_their_mean_size": 3.3}, "PBEsol against r²SCAN+rVV10": {"on_each_member's_sign": {"agree": 3, "disagree": 0}, "on_each_pair's_order": {"agree": 2, "disagree": 0, "too_close_to_tell": 1}, "mean_difference": 0.335, "mean_absolute_difference_as_percent_of_the_mean_size": 20.8, "mean_absolute_difference_in_changes_between_members_as_percent_of_their_mean_size": 21.7}, "LDA against r²SCAN+rVV10": {"on_each_member's_sign": {"agree": 3, "disagree": 0}, "on_each_pair's_order": {"agree": 2, "disagree": 0, "too_close_to_tell": 1}, "mean_difference": 0.0567, "mean_absolute_difference_as_percent_of_the_mean_size": 3.5, "mean_absolute_difference_in_changes_between_members_as_percent_of_their_mean_size": 21.7}, "one-shot HSE06 against r²SCAN+rVV10": {"on_each_member's_sign": {"agree": 3, "disagree": 0}, "on_each_pair's_order": {"agree": 2, "disagree": 0, "too_close_to_tell": 1}, "mean_difference": 0.303, "mean_absolute_difference_as_percent_of_the_mean_size": 18.9, "mean_absolute_difference_in_changes_between_members_as_percent_of_their_mean_size": 11.5}}}, {"quantity": "the mean surface stress, in N/m", "methods_and_checks": ["Single points, in VASP unless another code is named, on r²SCAN+rVV10 structures that the learned potential PET-MAD searched, at 0 K with static nuclei. One-shot HSE06 is HSE06's energy and levels on r²SCAN+rVV10's orbitals, without self-consistency. It hasn't been checked against measurements. A search with twice the effort, from another seed, found a lower form, by over 0.02 J/m², in 3 of 34 films with an ending or moved ions that keep their phase. The largest gain was 0.09 J/m², or 8% of their mean surface energy. The records give the forms so found, but a film with no such start may have missed as much."], "members": [{"member": "TiO2", "r²SCAN+rVV10": 1.12}, {"member": "SnO2", "r²SCAN+rVV10": 0.54}, {"member": "GeO2", "r²SCAN+rVV10": 1.02}]}]}